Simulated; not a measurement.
{"formula": "CeGdH2Br4", "space_group": "P-6m2", "property": "relaxed structure and formation energy", "method": {"name": "r²SCAN+rVV10", "program": "dft", "known_error": "On layered crystals in our tests, it missed measured formation enthalpies by 0.08 eV per atom and volumes by 1.9% on average."}, "notes": ["A learned potential took the relaxation's first steps, and DFT finished it. No distortion of lower symmetry was looked for, except any that an order of spins or orbitals brings, so the crystal may be unstable against one.", "The hull is built from a list of measured and predicted phases of these elements, in the same method. Most of those were relaxed by a learned potential and then loosely by DFT, which in a few left the potential's cell as it was.", "The formation energy leaves out zero-point energy, which matters with so much hydrogen.", "A label such as H1 counts that element's sites, in the structure's order.", "Our list of phases has no other structure of this formula, so none was compared.", "r²SCAN leaves the 4f electron of trivalent Ce at the Fermi level, which can make an insulator a metal. A partly filled 4f shell has several states in r²SCAN, and a calculation can end in one that is up to 0.1 eV per atom above the lowest.", "Beside the open 4f shell of trivalent Ce, Eu or Yb, the gap in r²SCAN+rVV10 usually opens at the 4f levels, and was 4 to 8 times too narrow in our tests on five oxides.", "r²SCAN+rVV10 can choose the wrong magnetic order, or give one to a crystal that really has none.", "The moment on Ce is the spin alone, without the orbital moment, which opposes the spin and is usually larger."], "caution": "Some of these results are doubtful; see the notes after them.", "structure": {"cell": {"a": 3.947, "c": 13.972}, "sites": [["Ce", "1a", 0, 0, 0], ["Gd", "1b", 0, 0, 0.5], ["H", "1c", "1/3", "2/3", 0], ["H", "1f", "2/3", "1/3", 0.5], ["Br", "2h", "1/3", "2/3", 0.3647], ["Br", "2i", "2/3", "1/3", 0.1413]], "relaxed_in": "r²SCAN+rVV10", "before_relaxation": {"source": "a calculated one from the Open Quantum Materials Database", "space_group": "P-6m2", "cell": {"a": 3.984, "c": 14.953}, "sites": [["Ce", "1a", 0, 0, 0], ["Gd", "1b", 0, 0, 0.5], ["H", "1c", "1/3", "2/3", 0], ["H", "1f", "2/3", "1/3", 0.5], ["Br", "2h", "1/3", "2/3", 0.3735], ["Br", "2i", "2/3", "1/3", 0.1341]]}}, "values": {"formation_energy_eV_per_atom": -1.733, "energy_above_hull_meV_per_atom": 7, "cohesive_energy_eV_per_atom": 4.14, "band_gap_eV": 0.79, "gap_is_direct": false, "least_direct_gap_eV": 0.82, "density_g_per_cm3": 5.45, "volume_Å3_per_atom": 23.56, "magnetic_order": "ferrimagnetic", "kind_of_order_is_decided_in_this_method": false, "net_moment_μB_per_formula_unit": 6.0, "dimensions_of_bonding": 2, "is_polar": false, "nearest_neighbours_Å": {"Ce–H": 2.28, "Gd–H": 2.28, "Gd–Br": 2.96, "Ce–Br": 3.02}, "neighbours": {"Ce": "3 H at 2.28 Å and 6 Br at 3.02 Å", "Gd": "3 H at 2.28 Å and 6 Br at 2.96 Å", "H1": "3 Ce at 2.28 Å", "H2": "3 Gd at 2.28 Å", "Br1": "3 Gd at 2.96 Å", "Br2": "3 Ce at 3.02 Å"}, "shortest_distances_of_other_pairs_Å": {"Ce–Ce": 3.95, "Gd–Gd": 3.95}, "lowest_mixture_of_other_formulas": [{"formula": "CeHBr2", "space_group": "P6_3/mmc", "share_of_atoms": 0.5, "formation_energy_eV_per_atom": -1.742, "structure_is_by_analogy": true}, {"formula": "GdHBr2", "space_group": "P6_3/mmc", "share_of_atoms": 0.5, "formation_energy_eV_per_atom": -1.738, "structure_is_by_analogy": true}], "energy_above_that_mixture_meV_per_atom": 7}, "notes_on_the_results": {"notes": ["Through its 3 H and 6 Br, Ce shares faces with 6 Ce. Through its 3 H and 6 Br, Gd shares faces with 6 Gd.", "The strongest bonds, judged by their lengths, form layers, and the shortest contact between those is Br–Br at 3.86 Å.", "The formation energy is relative to fcc Ce, ferromagnetic hcp Gd, H₂ molecules and solid Br₂.", "The magnetic order is undecided, since the lowest states are too close to rank with confidence.", "A distortion to a lower symmetry strains the crystal by up to 0.2% and shifts atoms by up to 0.01 Å, which is averaged out in the structure that is given.", "The band gap is indirect, from A to a point near k = (0.27, 0.27, 0). Both edges of the gap belong to the minority spin. The least direct gap within one spin lies at a point near k = (0.22, 0.22, 0.48). Here k is in the reciprocal axes of the conventional cell."]}, "run_times": {"relaxation_and_ground_state": ["The learned potential PET-OMat, first guess at the structure, which DFT may not use (8 atoms): 8 s on 4 vCPUs (AMD EPYC).", "r²SCAN+rVV10 single point, 6 runs (8 atoms, spin-polarised): from 46 s (192 k-points, light settings) to 3.9 min (192 k-points) on 4 vCPUs (Intel Xeon), summing to 13 min.", "r²SCAN+rVV10 single point, 8 runs (spin-polarised, light settings): from 36 s (16 atoms, 128 k-points) to 2.2 min (16 atoms, 96 k-points) on 16 vCPUs (Intel Xeon), summing to 12 min.", "r²SCAN+rVV10 relaxation, 7 runs (spin-polarised): from 43 s (8 atoms, 300 k-points, 6 steps) to 6.7 min (16 atoms, 96 k-points, 4 steps) on 16 vCPUs, summing to 22 min.", "r²SCAN+rVV10 single point with band energies, 2 runs (8 atoms, 192 k-points, spin-polarised): 34 s (bands at 138 k-points) and 58 s (bands at 28 k-points) on 16 vCPUs.", "Together these used 10 vCPU-hours."]}}